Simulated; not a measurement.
{"formula": "TaIrAl2", "space_group": "P4/mmm", "property": "orbital make-up of the electronic states", "method": {"name": "r²SCAN, with Löwdin's projections of the states", "program": "our DFT code", "known_error": "In our tests on 61 crystals, our DFT code and VASP agreed within 0.05 eV on a centre and 1 point on a share nine times in ten, but another choice of orbitals often changes a share by 10 to 60% of itself, and typically moves a centre by 0.1 eV, or by 0.3 for an early metal's d and 0.7 for a metal's p."}, "notes": ["Our DFT code projects the states on free atoms' orbitals, made orthogonal by Löwdin's method, and our own script averages over energy, so counts and shares are approximate.", "A shell's centre is the mean energy of the middle 80% of its filled states, over all its element's atoms, and its marks are the means around their 10% and 90% points. Its count includes its share of the bonds, so a formally empty shell has one too.", "Energies are from the Fermi level, and states are counted down to −12 eV, or −17 for Ta 5d and Al 3p. A shell may have gaps between its marks, so its centre is a mean and needn't be a level. Weight in a distant band can pull a mark far out, and the centre too.", "Densities of states are of both spins, and are converged to about 5%, except beside narrow peaks and in dips. Those at the Fermi level are averaged over about 0.1 eV, so beside a steep edge they take in its tail.", "The rest of the states lies in shells that aren't named, such as most elements' outer s, or in no orbital, as between the atoms. Most metals' empty p shells aren't projected on, so their neighbours' counts and shares take in part of that weight.", "These states are calculated without spin–orbit coupling, which would split Ir 5d and Ta 5d."], "values": {"filled_shells": {"Ta 5d": {"electrons_per_atom": 4.2, "centre_eV": -2.46, "lower_mark_eV": -5.4, "upper_mark_eV": -0.8}, "Ir 5d": {"electrons_per_atom": 8.2, "centre_eV": -3.82, "lower_mark_eV": -6.6, "upper_mark_eV": -1.8}, "Al 3p": {"electrons_per_atom": 2.2, "centre_eV": -4.55, "lower_mark_eV": -8.4, "upper_mark_eV": -1.5}}, "states_at_the_fermi_level_per_eV_per_atom": 0.23, "mean_states_per_eV_per_atom_in_ranges_from_the_fermi_level": {"−1.5 to 0 eV": 0.39, "−0.3 to 0 eV": 0.21, "0 to 0.3 eV": 0.24, "0 to 1.5 eV": 0.45}, "shares_at_the_fermi_level_percent": {"Ta 5d": 55, "Al 3p": 18, "Ir 5d": 16, "the rest": 11}, "states_at_the_fermi_level_per_eV_per_atom_of_its_element": {"Ta 5d": 0.5, "Ir 5d": 0.14, "Al 3p": 0.084}}, "structure": {"cell": {"a": 2.921, "c": 7.015}, "sites": [["Ta", "1a", 0, 0, 0], ["Ir", "1b", 0, 0, 0.5], ["Al", "2h", 0.5, 0.5, 0.2816]], "relaxed_in": "r²SCAN", "starting_structure": "a calculated one from the Alexandria database"}, "ground_state": {"method": "r²SCAN", "program": "our DFT code", "energy_above_hull_meV_per_atom": 74, "magnetic_order": "none"}, "notes_on_the_results": {"notes": ["Within 1.5 eV of the Fermi level the density of states, per eV and atom and averaged over about 0.1 eV, is highest (0.71) at +1.40 eV. Within 1.5 eV of the Fermi level it is lowest (0.20) at −0.35 eV."]}, "run_times": {"this_property": ["Our DFT code, r²SCAN single point with density of states (4 atoms, 720 k-points, 4,840-point k-mesh for the density of states): 15 s on 4 vCPUs (AMD EPYC)."]}}